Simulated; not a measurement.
{"formula": "KLiYF5", "space_group": "P2_1/c", "property": "point defect", "of": {"defect": "Gd on Y's site"}, "method": {"name": "HSE06 supercell at one k-point, with the atoms held where r²SCAN left them after a search in PBEsol, and corrected for its size, with the 4f electrons of Gd held in the core, as many as Gd³⁺ has", "program": "VASP 6.6.1, with our DFT code for the band gap and the permittivities, and pydefect 0.10.1 for the correction", "known_error": "This sort of defect wasn't checked systematically, but donors' levels deeper than 0.1 eV were 0.3 eV from measured ones on average, and anion vacancies' 0.5 eV; any level at which the 4f shell of Gd gains or loses an electron is missing, and so is any charge that needs one."}, "notes": ["Charges from +2 to −2 were calculated, in a supercell of 96 atoms whose images lie 10.6 Å apart. There, at one mean-value k-point, away from Γ, VASP relaxed 15 defect structures with PBEsol, and then, with r²SCAN, the best at each charge that the defect held. A relaxation stops, often at its first step in the second functional, once it is predicted to gain under 4 meV more in the first or 8 meV in the second, and that gain is counted. One that runs out of steps may have up to 50 meV left. The size correction (after Kumagai and Oba) uses a static permittivity of 6.5 to 6.7 by axis.", "An electron that might trap itself beside it wasn't sought.", "The remaining notes are on the crystal's structure and ground state.", "The gap of a halide in r²SCAN is typically 25 to 35% too narrow, by our tests."], "caution": "Some of these results are doubtful; see the notes after them.", "structure": {"cell": {"a": 6.447, "b": 11.697, "c": 6.269, "beta": 113.58}, "sites": [["K", "4e", 0.0551, 0.1508, 0.0408], ["Li", "4e", 0.4394, 0.745, 0.5391], ["Y", "4e", 0.3176, 0.5026, 0.18], ["F", "4e", 0.044, 0.5095, 0.8249], ["F", "4e", 0.276, 0.6966, 0.2218], ["F", "4e", 0.2908, 0.175, 0.7834], ["F", "4e", 0.3345, 0.5331, 0.549], ["F", "4e", 0.4619, 0.1058, 0.4627]], "relaxed_in": "r²SCAN", "starting_structure": "a measured one from the Crystallography Open Database"}, "values": {"stable_charges": null, "transition_levels": null}, "ground_state": {"method": "r²SCAN", "program": "our DFT code", "energy_above_hull_meV_per_atom": 0, "magnetic_order": "none"}, "notes_on_the_results": {"notes": ["VASP then ran HSE06 on two of the defect's structures and on the perfect cell, with the atoms held. Those are the states that were stable in r²SCAN or might become so, and the hybrid hasn't tested any other charge. The valence-band top is the perfect cell's highest level, moved by r²SCAN's step from its k-point to the true top, and the gap of 9.6 eV is HSE06's by our DFT code.", "Its levels in HSE06 aren't settled, since the study in r²SCAN, with self-interaction taken out, traps a hole on it, and the hybrid binds it less than that study does, and by under 0.6 eV if at all, on a structure from that study.", "Counting from the valence-band top, the study from r²SCAN's energies, in the same gap, has (+1/0) at 1.98 eV. That study's energy at a charge of +1 isn't plain r²SCAN's, whose self-interaction tends to spread a carrier. The trapped hole's energy is taken from its orbital, as calculated in the same structure without that carrier. Not all of that study's levels are settled.", "These further numbers aren't settled. By HSE06's own states, at +1 and 0, (+1/0) lies 0.48 eV above the valence-band top."]}, "run_times": {"this_property": ["Our DFT code, r²SCAN single point (32 atoms, 24 k-points): 24 s on 4 vCPUs (Intel Xeon).", "Our DFT code, HSE06 single point with band energies (32 atoms, 12 k-points, bands at 3 k-points): 2.0 min on 16 vCPUs (Intel Xeon).", "Our DFT code, r²SCAN single point with band energies (32 atoms, 48 k-points, bands at 4 k-points): 14 s on 16 vCPUs (Intel Xeon).", "Our DFT code, r²SCAN DFPT Γ-point phonons, permittivity and Born charges with their ground state (32 atoms, 24 k-points, further k-points of its own for the field's response): 87 s on 16 vCPUs (AMD EPYC).", "pydefect, finite-size charge corrections, 20 runs: 2 to 4 s each on 4 vCPUs (AMD EPYC), summing to 51 s.", "Its runs, timed or not, include those on the perfect crystal, and the semilocal search for the defect's structures."]}}